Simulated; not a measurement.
{"material": "VIr₃ on GaN(000-1)", "family": "contacts to nitride semiconductors", "design": {"semiconductor": "GaN", "face": "(000-1)", "contact": "VIr3"}, "name": "VIr₃ on GaN(000-1)", "semiconductor": "GaN", "semiconductor_face": "(000-1)", "contact": "VIr3", "contact_structure": "relaxed from COD 1538096", "contact_space_group": "Pm-3m", "spin": "none, so any magnetic order is left out", "terminating_element": null, "segregated_element": null, "method": "Periodic cells of alternating semiconductor and contact, each with two interfaces and its own orientation of the contact, which takes the strain. The learned potential PET-MAD chose each cell's endings and arrangement. Our DFT code then relaxed all but the semiconductor's middle in r²SCAN (PAW, 480 eV). A barrier joins r²SCAN's Fermi level to the bulk's HSE06 band edges through the electrostatic potential in that middle, with spin–orbit coupling in the valence edge. It is the named face's, and the interface energy is the mean of that face's and the opposite one's. The interface energy is against the bulk semiconductor and the strained contact, whose strain energy is the learned potential's, at the chemical potentials given, which are in the middle of any range that is left free, and against the pure element for any added atoms. That with no reservoir has each cell at the potentials that favour it least, of those that the two crystals allow. A relaxation has settled once its forces are under 0.12 eV/Å and the next step promises under 0.03 eV, or once they are under 0.35 eV/Å and two steps have gained under 0.03 eV.", "check_against_measurements": {"summary": "This method failed its comparison with measurements on such contacts. Against published electron barriers of 13 contacts on GaN and AlN, it was 1.16 eV off (root mean square), though studies of n-type and p-type layers differ by more than that among themselves. Within one study, the difference between two contacts was 1.00 eV off, which is worse than the 0.42 eV of predicting none. AlGaN₂, BN, most compounds and interface energies are unchecked. That comparison came before the search was made to favour stoichiometric faces, and a rerun of most of its cases was still worse than predicting none. The calculated gaps of GaN and AlN are 3.15 and 5.61 eV, against a measured 3.43 (Liu et al., MRS Proceedings) and 6.02 (Physical Review B 82, 075208, 2010). So these values are this method's, and aren't known to be a real contact's.", "properties": {}}, "notes": ["on this polar face the barrier is rough, as the potential's slope in the semiconductor's middle is followed in a straight line to the face", "every interface is clean and at 0 K; the search lets the outer 3 to 4 Å of each crystal mix, which for a reactive metal can take up most or all of the contact, as that may be only 11 Å thick", "the search is short and can miss the lowest arrangement, and the barriers have no image lowering or band bending", "the k-mesh is shifted to leave out the zone's centre, so states at a band's very edge aren't sampled; a negative barrier means that the Fermi level lies in the band, and its size is rough", "VASP supplied the band edges' small steps from the k-mesh to the true extrema, and the spin–orbit shift", "in choosing the cells, any more or less N than a stoichiometric face has was priced at whichever end of the semiconductor's range of chemical potentials favours it least", "the search could add or remove outer atoms, so the element that meets the contact needn't be the one that usually ends this face"], "electron_barrier_eV": 1.53, "hole_barrier_eV": 1.62, "hse06_band_gap_eV": 3.15, "interface_energy_J_per_m2": 2.03, "interface_energy_with_no_reservoir_J_per_m2": 2.26, "values_are": "means over the cells", "cells_without_a_result": 0, "barrier_standard_error_eV": 0.77, "barrier_standard_error_is": "from these cells' scatter", "chemical_potentials_against_the_elements_eV": {"Ga": -0.65, "N": -0.65, "V": -1.07, "Ir": -0.36}, "cells": [{"contact_face": "(100)", "contact_strains_percent": [2.5, -1.4], "area_angstrom2": 44.0, "formula": "Ga45Ir35N45V12", "electron_barrier_eV": 0.76, "hole_barrier_eV": 2.4, "interface_energy_J_per_m2": 2.29, "rough_electron_barrier_at_the_opposite_face_eV": 1.86, "k_mesh": [6, 4, 1], "largest_force_eV_per_angstrom": 0.082, "relaxation_settled": true, "thickest_mixed_layer_angstrom": 0.0, "contact_atoms": 47, "contact_atoms_over_3.6_angstrom_from_the_semiconductors": 36, "structure_from_the_learned_potential": {"lattice_angstrom": [[4.783, 2.761, 0.0], [-6.377, 5.523, 0.0], [-1.389, 2.325, 38.849]], "species": ["Ir", "Ir", "Ir", "V", "V", "V", "Ir", "Ir", "Ir", "Ir", "Ir", "Ir", "Ga", "Ga", "Ga", "Ga", "Ga", "N", "N", "N", "N", "N", "Ga", "Ga", "Ga", "Ga", "Ga", "N", "N", "N", "N", "N", "Ga", "Ga", "Ga", "Ga", "Ga", "N", "N", "N", "N", "N", "Ga", "Ga", "Ga", "Ga", "Ga", "N", "N", "N", "N", "N", "Ga", "Ga", "Ga", "Ga", "Ga", "N", "N", "N", "N", "N", "Ga", "Ga", "Ga", "Ga", "Ga", "N", "N", "N", "N", "N", "Ga", "Ga", "Ga", "Ga", "Ga", "N", "N", "N", "N", "N", "Ga", "Ga", "Ga", "Ga", "Ga", "N", "N", "N", "N", "N", "Ga", "Ga", "Ga", "Ga", "Ga", "N", "N", "N", "N", "N", "Ir", "Ir", "V", "V", "V", "Ir", "Ir", "Ir", "Ir", "Ir", "Ir", "V", "V", "V", "Ir", "Ir", "Ir", "Ir", "Ir", "Ir", "Ir", "Ir", "Ir", "V", "V", "V", "Ir", "Ir", "Ir", "Ir", "Ir", "Ir", "Ir", "Ir", "Ir"], "cartesian_positions_angstrom": [[-2.058, 7.332, -14.947], [0.6, 2.752, -14.948], [-3.191, 3.625, -14.93], [-0.691, 5.063, -14.863], [-4.488, 5.952, -14.833], [2.947, 4.085, -14.832], [-1.304, 3.172, -13.194], [-2.639, 5.478, -13.184], [0.035, 0.89, -13.163], [2.435, 2.261, -13.152], [-0.25, 6.854, -13.096], [1.081, 4.555, -13.087], [1.58, 2.765, -10.768], [0.021, 5.528, -10.769], [-1.596, 8.262, -10.759], [-1.607, 2.758, -10.711], [-3.194, 5.509, -10.706], [0.005, 3.686, -10.058], [-4.784, 6.437, -10.06], [3.185, 3.677, -10.06], [-1.584, 6.438, -10.055], [-3.189, 3.677, -10.016], [1.593, 0.918, -8.107], [3.188, 3.677, -8.107], [0.003, 3.682, -8.1], [-1.589, 6.44, -8.099], [-3.189, 3.677, -8.078], [1.594, 2.757, -7.465], [4.782, 2.758, -7.465], [-3.189, 5.524, -7.46], [-1.59, 2.755, -7.46], [-0.003, 5.517, -7.454], [-3.189, 5.524, -5.509], [-1.592, 2.758, -5.509], [-0.001, 5.521, -5.504], [0.001, -0.001, -5.512], [1.595, 2.761, -5.512], [-4.784, 6.443, -4.87], [-3.187, 3.681, -4.871], [-1.595, 6.442, -4.869], [3.189, 3.678, -4.87], [0.0, 3.679, -4.869], [-4.783, 6.443, -2.917], [-3.188, 3.682, -2.917], [-1.594, 6.443, -2.917], [3.188, 3.682, -2.917], [0.0, 3.682, -2.917], [-3.188, 5.522, -2.277], [-1.594, 2.761, -2.277], [0.0, 5.522, -2.277], [0.0, 0.0, -2.277], [1.594, 2.761, -2.277], [-3.188, 5.522, -0.32], [-1.594, 2.761, -0.32], [0.0, 5.522, -0.32], [0.0, 0.0, -0.32], [1.594, 2.761, -0.32], [-4.783, 6.443, 0.32], [-3.188, 3.682, 0.32], [-1.594, 6.443, 0.32], [3.188, 3.682, 0.32], [0.0, 3.682, 0.32], [-4.783, 6.443, 2.277], [-3.188, 3.682, 2.277], [-1.594, 6.443, 2.277], [3.188, 3.682, 2.277], [0.0, 3.682, 2.277], [-3.188, 5.522, 2.917], [-1.594, 2.761, 2.917], [0.0, 5.522, 2.917], [0.0, 0.0, 2.917], [1.594, 2.761, 2.917], [-3.184, 5.519, 4.863], [-1.597, 2.77, 4.863], [0.002, 5.526, 4.858], [0.002, -0.0, 4.862], [1.593, 2.767, 4.862], [-4.776, 6.443, 5.499], [-3.196, 3.68, 5.534], [-1.589, 6.438, 5.515], [3.19, 3.69, 5.499], [-0.004, 3.692, 5.515], [3.19, 3.701, 7.434], [-4.768, 6.44, 7.435], [-0.012, 3.703, 7.455], [-1.585, 6.428, 7.456], [-3.2, 3.679, 7.484], [1.586, 2.77, 8.048], [-1.594, 8.278, 8.049], [-1.592, 2.778, 8.118], [-3.177, 5.522, 8.119], [-0.008, 5.521, 8.196], [1.615, 2.766, 9.965], [0.01, 0.021, 9.965], [-1.584, 2.781, 10.067], [-3.17, 5.527, 10.069], [-0.017, 5.516, 10.17], [3.189, 3.682, 10.547], [1.59, 0.927, 10.548], [-3.178, 3.69, 10.74], [0.037, 3.633, 10.786], [-1.62, 6.504, 10.786], [-4.609, 6.106, 12.576], [2.98, 4.002, 12.577], [0.414, 2.915, 12.565], [-2.051, 7.184, 12.569], [-3.192, 3.678, 12.686], [-0.294, 6.871, 14.293], [1.021, 4.593, 14.297], [-1.331, 3.233, 14.307], [-2.651, 5.513, 14.31], [2.366, 2.29, 14.488], [-0.024, 0.904, 14.488], [-3.2, 3.671, 16.421], [0.529, 2.73, 16.354], [-2.142, 7.373, 16.352], [-0.814, 5.054, 16.248], [2.876, 4.174, 16.295], [-4.513, 5.929, 16.295], [-1.347, 3.22, 18.195], [2.375, 2.292, 18.169], [-0.284, 6.886, 18.195], [-2.666, 5.511, 18.194], [1.034, 4.593, 18.198], [-0.018, 0.911, 18.173], [-3.186, 3.676, 20.155], [0.529, 2.755, 20.168], [-2.156, 7.343, 20.171], [-0.821, 5.051, 20.106], [2.904, 4.126, 20.092], [-4.534, 5.979, 20.09], [-1.337, 3.217, 21.984], [2.37, 2.286, 21.996], [-0.284, 6.897, 21.968], [-2.681, 5.513, 22.005], [1.058, 4.596, 21.981], [-0.019, 0.907, 21.967]]}, "structure_relaxed_in_r2scan": {"lattice_angstrom": [[4.783, 2.761, 0.0], [-6.377, 5.523, 0.0], [-1.223, 2.442, 38.885]], "species": ["Ir", "Ir", "Ir", "V", "V", "V", "Ir", "Ir", "Ir", "Ir", "Ir", "Ir", "Ga", "Ga", "Ga", "Ga", "Ga", "N", "N", "N", "N", "N", "Ga", "Ga", "Ga", "Ga", "Ga", "N", "N", "N", "N", "N", "Ga", "Ga", "Ga", "Ga", "Ga", "N", "N", "N", "N", "N", "Ga", "Ga", "Ga", "Ga", "Ga", "N", "N", "N", "N", "N", "Ga", "Ga", "Ga", "Ga", "Ga", "N", "N", "N", "N", "N", "Ga", "Ga", "Ga", "Ga", "Ga", "N", "N", "N", "N", "N", "Ga", "Ga", "Ga", "Ga", "Ga", "N", "N", "N", "N", "N", "Ga", "Ga", "Ga", "Ga", "Ga", "N", "N", "N", "N", "N", "Ga", "Ga", "Ga", "Ga", "Ga", "N", "N", "N", "N", "N", "Ir", "Ir", "V", "V", "V", "Ir", "Ir", "Ir", "Ir", "Ir", "Ir", "V", "V", "V", "Ir", "Ir", "Ir", "Ir", "Ir", "Ir", "Ir", "Ir", "Ir", "V", "V", "V", "Ir", "Ir", "Ir", "Ir", "Ir", "Ir", "Ir", "Ir", "Ir"], "cartesian_positions_angstrom": [[-2.237, 7.218, -14.978], [0.433, 2.632, -14.982], [-3.383, 3.498, -14.962], [-0.879, 4.939, -14.86], [-4.669, 5.827, -14.846], [2.765, 3.974, -14.855], [-1.474, 3.054, -13.237], [-2.819, 5.362, -13.217], [-0.111, 0.783, -13.187], [2.284, 2.168, -13.179], [-0.421, 6.741, -13.136], [0.923, 4.441, -13.127], [1.646, 2.806, -10.754], [0.089, 5.578, -10.762], [-1.536, 8.314, -10.74], [-1.535, 2.805, -10.729], [-3.12, 5.56, -10.719], [0.06, 3.73, -10.057], [-4.726, 6.477, -10.059], [3.24, 3.72, -10.055], [-1.525, 6.479, -10.049], [-3.125, 3.721, -10.027], [1.633, 0.947, -8.105], [3.227, 3.706, -8.106], [0.041, 3.712, -8.104], [-1.548, 6.467, -8.099], [-3.148, 3.707, -8.094], [1.632, 2.786, -7.461], [4.821, 2.786, -7.461], [-3.15, 5.55, -7.457], [-1.552, 2.784, -7.457], [0.039, 5.546, -7.451], [-3.168, 5.537, -5.509], [-1.572, 2.773, -5.509], [0.02, 5.534, -5.505], [0.02, 0.013, -5.51], [1.614, 2.774, -5.511], [-4.765, 6.455, -4.866], [-3.169, 3.694, -4.866], [-1.576, 6.455, -4.865], [3.207, 3.692, -4.867], [0.019, 3.693, -4.864], [-4.783, 6.443, -2.917], [-3.188, 3.682, -2.917], [-1.594, 6.443, -2.917], [3.188, 3.682, -2.917], [0.0, 3.682, -2.917], [-3.188, 5.522, -2.277], [-1.594, 2.761, -2.277], [0.0, 5.522, -2.277], [0.0, 0.0, -2.277], [1.594, 2.761, -2.277], [-3.188, 5.522, -0.32], [-1.594, 2.761, -0.32], [0.0, 5.522, -0.32], [0.0, 0.0, -0.32], [1.594, 2.761, -0.32], [-4.783, 6.443, 0.32], [-3.188, 3.682, 0.32], [-1.594, 6.443, 0.32], [3.188, 3.682, 0.32], [0.0, 3.682, 0.32], [-4.783, 6.443, 2.277], [-3.188, 3.682, 2.277], [-1.594, 6.443, 2.277], [3.188, 3.682, 2.277], [0.0, 3.682, 2.277], [-3.188, 5.522, 2.917], [-1.594, 2.761, 2.917], [0.0, 5.522, 2.917], [0.0, 0.0, 2.917], [1.594, 2.761, 2.917], [-3.186, 5.518, 4.864], [-1.599, 2.77, 4.864], [0.0, 5.525, 4.858], [0.001, -0.002, 4.864], [1.592, 2.766, 4.864], [-4.777, 6.443, 5.496], [-3.197, 3.679, 5.528], [-1.59, 6.437, 5.511], [3.189, 3.69, 5.496], [-0.006, 3.692, 5.511], [3.188, 3.702, 7.436], [-4.77, 6.439, 7.436], [-0.013, 3.705, 7.457], [-1.585, 6.427, 7.457], [-3.201, 3.679, 7.482], [1.584, 2.77, 8.04], [-1.596, 8.278, 8.039], [-1.594, 2.781, 8.108], [-3.176, 5.52, 8.109], [-0.006, 5.523, 8.193], [1.619, 2.76, 9.966], [0.007, 0.028, 9.965], [-1.588, 2.778, 10.071], [-3.177, 5.526, 10.071], [-0.017, 5.518, 10.186], [3.188, 3.69, 10.543], [1.594, 0.923, 10.544], [-3.177, 3.694, 10.762], [0.035, 3.63, 10.783], [-1.628, 6.507, 10.783], [-4.678, 6.19, 12.597], [3.029, 3.911, 12.597], [0.414, 2.919, 12.572], [-2.061, 7.186, 12.572], [-3.191, 3.685, 12.71], [-0.301, 6.876, 14.299], [1.022, 4.597, 14.29], [-1.336, 3.231, 14.305], [-2.663, 5.512, 14.296], [2.366, 2.29, 14.566], [-0.027, 0.911, 14.556], [-3.213, 3.67, 16.436], [0.508, 2.736, 16.372], [-2.145, 7.374, 16.372], [-0.821, 5.054, 16.261], [2.883, 4.168, 16.33], [-4.533, 5.934, 16.329], [-1.359, 3.224, 18.205], [2.367, 2.292, 18.184], [-0.289, 6.881, 18.205], [-2.675, 5.506, 18.203], [1.03, 4.599, 18.207], [-0.024, 0.91, 18.193], [-3.199, 3.681, 20.179], [0.519, 2.756, 20.196], [-2.167, 7.345, 20.194], [-0.832, 5.049, 20.122], [2.893, 4.127, 20.105], [-4.535, 5.978, 20.104], [-1.356, 3.206, 21.985], [2.364, 2.29, 21.988], [-0.291, 6.898, 21.972], [-2.687, 5.514, 21.995], [1.04, 4.594, 21.974], [-0.025, 0.908, 21.964]]}}, {"contact_face": "(111)", "contact_strains_percent": [2.5, 2.5], "area_angstrom2": 26.4, "formula": "Ga26Ir21N24V7", "electron_barrier_eV": 2.3, "hole_barrier_eV": 0.85, "interface_energy_J_per_m2": 1.76, "rough_electron_barrier_at_the_opposite_face_eV": 1.53, "k_mesh": [6, 6, 1], "largest_force_eV_per_angstrom": 0.077, "relaxation_settled": true, "thickest_mixed_layer_angstrom": 0.0, "contact_atoms": 28, "contact_atoms_over_3.6_angstrom_from_the_semiconductors": 21, "structure_from_the_learned_potential": {"lattice_angstrom": [[4.783, 2.761, 0.0], [-4.783, 2.761, 0.0], [-0.013, 1.867, 38.215]], "species": ["V", "Ir", "Ir", "Ir", "Ir", "Ir", "Ir", "V", "N", "Ga", "Ga", "Ga", "N", "N", "Ga", "Ga", "Ga", "N", "N", "N", "Ga", "Ga", "Ga", "N", "N", "N", "Ga", "Ga", "Ga", "N", "N", "N", "Ga", "Ga", "Ga", "N", "N", "N", "Ga", "Ga", "Ga", "N", "N", "N", "Ga", "Ga", "Ga", "N", "N", "N", "Ga", "Ga", "Ga", "N", "N", "N", "Ga", "Ga", "Ir", "Ir", "Ir", "V", "Ir", "Ir", "Ir", "V", "V", "Ir", "Ir", "Ir", "V", "Ir", "Ir", "Ir", "V", "Ir", "Ir", "Ir"], "cartesian_positions_angstrom": [[0.015, 3.655, -15.382], [0.008, 0.889, -15.437], [-2.361, 2.291, -15.436], [2.393, 2.296, -15.434], [-0.771, 5.016, -13.309], [1.574, 3.678, -13.308], [-0.758, 2.312, -13.306], [1.595, 0.917, -12.862], [1.599, 0.917, -10.934], [-1.434, 2.685, -10.943], [1.584, 2.932, -10.94], [-0.14, 5.425, -10.94], [-1.591, 0.919, -10.078], [0.003, 3.68, -10.041], [-1.594, 0.918, -8.172], [0.001, 3.68, -8.149], [1.594, 0.916, -7.844], [1.598, 2.767, -7.489], [4.773, 2.758, -7.489], [-1.588, 2.75, -7.488], [-1.58, 2.751, -5.492], [-0.014, -0.008, -5.492], [1.597, 2.777, -5.492], [-3.188, 3.68, -4.91], [3.189, 3.68, -4.887], [0.001, 3.68, -4.89], [-3.188, 3.682, -2.917], [3.188, 3.682, -2.917], [0.0, 3.682, -2.917], [-1.594, 2.761, -2.277], [0.0, 0.0, -2.277], [1.594, 2.761, -2.277], [-1.594, 2.761, -0.32], [0.0, 0.0, -0.32], [1.594, 2.761, -0.32], [-3.188, 3.682, 0.32], [3.188, 3.682, 0.32], [0.0, 3.682, 0.32], [-3.188, 3.682, 2.277], [3.188, 3.682, 2.277], [0.0, 3.682, 2.277], [-1.594, 2.761, 2.917], [0.0, 0.0, 2.917], [1.594, 2.761, 2.917], [-1.593, 2.763, 4.872], [0.001, 0.003, 4.872], [1.595, 2.763, 4.88], [-3.188, 3.675, 5.504], [3.195, 3.687, 5.504], [-0.007, 3.689, 5.504], [0.054, 3.652, 7.463], [3.134, 3.655, 7.465], [1.596, 0.985, 7.465], [1.593, 2.764, 8.094], [-1.594, 2.764, 8.075], [-0.0, 5.524, 8.076], [-1.593, 2.764, 9.954], [-0.0, 0.005, 9.952], [-0.8, 1.392, 11.872], [-0.796, 4.14, 11.876], [-3.182, 2.769, 11.876], [1.6, 2.772, 12.001], [3.177, 2.77, 14.04], [0.8, 1.395, 14.043], [0.8, 4.142, 14.043], [-1.596, 2.766, 14.035], [-4.776, 2.768, 16.324], [-0.001, 2.774, 16.236], [2.389, 1.39, 16.236], [-2.389, 1.392, 16.236], [1.596, 2.762, 18.424], [-3.192, 2.772, 18.419], [-0.795, 1.39, 18.418], [-0.797, 4.156, 18.42], [-1.594, 2.768, 20.694], [3.18, 2.791, 20.598], [0.786, 4.139, 20.598], [0.816, 1.392, 20.598]]}, "structure_relaxed_in_r2scan": {"lattice_angstrom": [[4.783, 2.761, 0.0], [-4.783, 2.761, 0.0], [0.014, 1.851, 38.045]], "species": ["V", "Ir", "Ir", "Ir", "Ir", "Ir", "Ir", "V", "N", "Ga", "Ga", "Ga", "N", "N", "Ga", "Ga", "Ga", "N", "N", "N", "Ga", "Ga", "Ga", "N", "N", "N", "Ga", "Ga", "Ga", "N", "N", "N", "Ga", "Ga", "Ga", "N", "N", "N", "Ga", "Ga", "Ga", "N", "N", "N", "Ga", "Ga", "Ga", "N", "N", "N", "Ga", "Ga", "Ga", "N", "N", "N", "Ga", "Ga", "Ir", "Ir", "Ir", "V", "Ir", "Ir", "Ir", "V", "V", "Ir", "Ir", "Ir", "V", "Ir", "Ir", "Ir", "V", "Ir", "Ir", "Ir"], "cartesian_positions_angstrom": [[-0.006, 3.688, -15.166], [-0.004, 0.914, -15.301], [-2.41, 2.305, -15.304], [2.37, 2.292, -15.298], [-0.755, 5.062, -13.161], [1.562, 3.642, -13.16], [-0.831, 2.343, -13.165], [1.591, 0.916, -13.211], [1.599, 0.916, -10.144], [-1.553, 2.753, -10.734], [1.586, 2.79, -10.733], [-0.016, 5.489, -10.734], [-1.589, 0.916, -10.042], [0.005, 3.678, -10.0], [-1.591, 0.918, -8.09], [0.004, 3.679, -8.072], [1.597, 0.918, -8.128], [1.602, 2.747, -7.467], [4.794, 2.768, -7.466], [-1.603, 2.761, -7.467], [-1.598, 2.761, -5.506], [0.006, 0.003, -5.506], [1.598, 2.754, -5.506], [-3.187, 3.68, -4.87], [3.19, 3.68, -4.878], [0.002, 3.68, -4.882], [-3.188, 3.682, -2.917], [3.188, 3.682, -2.917], [0.0, 3.682, -2.917], [-1.594, 2.761, -2.277], [0.0, 0.0, -2.277], [1.594, 2.761, -2.277], [-1.594, 2.761, -0.32], [0.0, 0.0, -0.32], [1.594, 2.761, -0.32], [-3.188, 3.682, 0.32], [3.188, 3.682, 0.32], [0.0, 3.682, 0.32], [-3.188, 3.682, 2.277], [3.188, 3.682, 2.277], [0.0, 3.682, 2.277], [-1.594, 2.761, 2.917], [0.0, 0.0, 2.917], [1.594, 2.761, 2.917], [-1.594, 2.763, 4.871], [0.0, 0.002, 4.874], [1.594, 2.763, 4.875], [-3.187, 3.678, 5.506], [3.193, 3.688, 5.507], [-0.005, 3.686, 5.507], [0.056, 3.649, 7.465], [3.13, 3.655, 7.465], [1.598, 0.99, 7.463], [1.595, 2.764, 8.113], [-1.594, 2.765, 8.092], [0.001, 5.526, 8.072], [-1.6, 2.77, 9.963], [0.008, 0.005, 9.934], [-0.798, 1.385, 11.894], [-0.793, 4.15, 11.895], [-3.193, 2.772, 11.897], [1.584, 2.77, 11.976], [3.158, 2.769, 14.036], [0.807, 1.417, 14.041], [0.812, 4.124, 14.041], [-1.59, 2.767, 13.95], [-4.785, 2.773, 16.27], [-0.004, 2.774, 16.225], [2.387, 1.389, 16.225], [-2.391, 1.389, 16.227], [1.583, 2.77, 18.407], [-3.193, 2.768, 18.394], [-0.79, 1.388, 18.395], [-0.794, 4.152, 18.396], [-1.597, 2.776, 20.555], [3.187, 2.775, 20.576], [0.796, 4.146, 20.572], [0.808, 1.386, 20.571]]}}], "notes_on_the_results": {"notes": ["the search could add or remove atoms at the chemical potentials given, as if from a reservoir, and the interface energy includes what that gained; had the two crystals been their only source, with pure elements left over, the same cells would give 2.26 J/m², or less if those elements reacted in turn"]}, "run_times": ["structure search with the learned potential PET-MAD, 2 runs (78 to 137 atoms): 425 to 1,124 s each on 16 vCPUs (AMD EPYC, Intel Xeon).", "r²SCAN relaxation in our DFT code, 2 runs (78 to 137 atoms): 277 to 367 s each on 16 vCPUs (AMD EPYC).", "r²SCAN single point in our DFT code (137 atoms): 1,218 s on 16 vCPUs (Intel Xeon).", "r²SCAN single point in our DFT code (78 atoms): 244 s on 16 vCPUs (Intel Xeon)."]}